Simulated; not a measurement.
{"formula": "PuSe2Br2", "space_group": "P-1", "property": "effective masses", "method": {"name": "r²SCAN+rVV10 without spin–orbit coupling or phonons, as the bare bands' conductivity masses, averaged over each edge's carriers at 300 K", "program": "The DFT code and BoltzTraP2 26.3.1"}, "notes": ["A carrier's mass is the harmonic mean over directions.", "The distance to the next band is the least at one k-point, among the states within 0.1 eV of the edge.", "The moments are held in their order, which a real crystal may have lost at 300 K. Another order, even of nearly the same energy, can halve or double a heavy mass.", "Values are capped at 50 mₑ. A heavier mass is only rough, and the interpolation's noise can make it far too light.", "In reality an actinide's 5f bands are much changed by spin–orbit coupling and by correlation, which are left out, so the figures for any edge that is made of them are only a rough guide.", "The remaining notes are on the crystal's structure and ground state.", "A partly filled 5f shell has several states in r²SCAN, and a calculation can end in one that is up to 0.1 eV per atom above the lowest, with another gap and another ranking of the magnetic orders.", "r²SCAN puts the filled 5f levels of plutonium too high and the empty ones too low, so the real gap may be much wider than r²SCAN's, as it was by 1.5 to 2 eV in our tests of three dioxides.", "r²SCAN+rVV10 can choose the wrong magnetic order, or give one to a crystal that really has none."], "caution": "Some of these results are doubtful; see the notes after them.", "structure": {"cell": {"a": 7.183, "b": 7.445, "c": 7.377, "alpha": 65.9, "beta": 68.05, "gamma": 61.13}, "sites": [["Pu", "2i", 0.1469, 0.201, 0.0018], ["Se", "2i", 0.0769, 0.595, 0.6701], ["Se", "2i", 0.2405, 0.4575, 0.1424], ["Br", "2i", 0.187, 0.969, 0.7506], ["Br", "2i", 0.4209, 0.824, 0.2502]], "relaxed_in": "r²SCAN+rVV10", "starting_structure": "a calculated one from the Open Quantum Materials Database"}, "values": {"electron_mass_mₑ": "over 50", "electron_masses_by_direction_mₑ": {"along a": 23, "at 16° from the normal to the ac plane": "over 50", "normal to the ab plane": "over 50"}, "electron_mass_within_layers_mₑ": 36, "electron_density_of_states_mass_mₑ": 16, "effective_density_of_conduction_states_at_300_K_per_cm3": 1.7e+21, "distance_to_the_next_conduction_band_of_its_spin_eV": 0.01, "hole_mass_mₑ": "over 50", "hole_masses_by_direction_mₑ": {"at 12° from the normal to the bc plane": 35, "at 18° from c": "over 50", "at 19° from [01−1]": "over 50"}, "hole_mass_within_layers_mₑ": 49, "hole_density_of_states_mass_mₑ": 14, "effective_density_of_valence_states_at_300_K_per_cm3": 1.3e+21, "distance_to_the_next_valence_band_of_its_spin_eV": 0.12}, "ground_state": {"method": "r²SCAN+rVV10", "program": "dft", "energy_above_hull_meV_per_atom": 44, "magnetic_order": "antiferromagnetic"}, "notes_on_the_results": {"notes": ["Electrons: 23.2 mₑ along a, 85 at 16° from the normal to the ac plane and 26000 normal to the ab plane, with a harmonic mean of 55. Within the layers the mass runs from 23.2 mₑ along a to 85 at 16° from the normal to the ac plane, with a harmonic mean of 36.4, or 31.7 with the heavier counted as 50. Their density-of-states mass, with all bands and valleys, is 16.5 mₑ. At the edge's own wavevector, the next band of its spin lies 0.16 eV higher. Among the states within 0.1 eV of the edge, that vertical distance falls to about 0.01 eV.", "Holes: 35.3 mₑ at 12° from the normal to the bc plane, 53 at 18° from c and 110 at 19° from [01−1], with a harmonic mean of 53. Within the layers the mass runs from 35.4 mₑ at 16° from the normal to the bc plane to 79 at 10° from b, with a harmonic mean of 48.9, or 41.5 with the heavier counted as 50. Their density-of-states mass, with all bands and valleys, is 13.7 mₑ. At the edge's own wavevector, the next band of its spin lies 0.23 eV lower. Among the states within 0.1 eV of the edge, that vertical distance falls to about 0.12 eV.", "HSE06 puts a band edge in another valley, so the masses may differ from these.", "The gap of these bands, 0.48 eV, is well under HSE06's, 0.89, so their edges may be other states than the real ones, or have other shapes.", "The magnetic cell is twice as large as the crystal's primitive cell. That folds the bands, so the next band can be the same one, brought from another wavevector.", "The remaining notes are on the crystal's structure and ground state.", "The ground state's moments on plutonium are the spins alone, without the orbital moments that spin–orbit coupling brings. The real moments on plutonium, and their order, may be quite different, or they may vanish."], "on_the_method": {"known_error": "We have no test on magnets or on bands as narrow as its electrons' and holes', whose masses depend strongly on the functional, and whose real carriers often hop as small polarons."}}, "run_times": {"this_property": ["r²SCAN+rVV10 single point with band energies, 5 runs (20 atoms, 72 k-points, spin-polarised): from 2.2 min (bands at 2 k-points) to 6.9 min (bands at 320 k-points) on 16 vCPUs (Intel Xeon), summing to 25 min.", "BoltzTraP2, band interpolation and Boltzmann transport (20 atoms, 20 bands, 228 irreducible k-points): 6 s on 4 vCPUs (Intel Xeon).", "Together these used 6.8 vCPU-hours."]}}